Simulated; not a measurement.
{"material": "Li(110) on ZrO₂-ended BaZrO₃(001) (cubic perovskite structure)", "family": "metal films on oxides and halides", "design": {"metal": "Li(110)", "substrate": "BaZrO3(001):ZrO2"}, "interface": "Li(110) on ZrO₂-ended BaZrO₃(001) (cubic perovskite structure)", "metal_structure": "bcc", "model": "A clean film on a clean face, at 0 K. It is strained to a common cell with at least six of its atoms to a layer, and never to a smaller one or a multiple of that, even where the two lattices match, so it usually meets the face at many different sites. The work of adhesion is the work to part them, or twice the metal's surface energy if that is less. The contact angle follows from it by the Young–Dupré equation.", "method": "r²SCAN+rVV10 with PAW at 450 eV, in the DFT code. The learned potential PET-MAD searched for the face's reconstruction and the film's placing, and DFT relaxed the lowest that it found, with the ceramic's lower half held and the film's outer layers rigid. There is no dipole correction. Each material's crystal and surface energy, and an insulator's band edges, were calculated once beforehand, and aren't among this design's timed runs.", "check_against_measurements": {"summary": "The work of adhesion was compared with published wetting, mostly read at second hand (Harding 1970, Ogino 1973, Li 1992, Gladkikh 2015, and others). Nearly all is of liquid drops, whose works were divided by 0.78, the median ratio of the liquids' measured tensions to the calculated surface energies. On 46 pairs, changes were 0.73 J/m² off, against 0.84 for predicting none, but changes of substrate alone were no better than predicting none, and Fe, Co and Ni on silica came out about 1 J/m² too low. So the least change is supported only for a change of metal. A single contact angle, fitted to all pairs, does better, at 0.60. Pairs that reacted in the laboratory were left out, though some are allowed here, such as Ti on MgO. The angle was not scored, and the height and the barrier are unchecked. Three pairs that were found later, on Y₂O₃ and BaTiO₃, were missed by 0.4 to 0.6 J/m², and leave those figures nearly as they are. Only 16 of the listed crystals were compared, so the rest are unchecked, as are films of Sb, Bi and compounds.", "properties": {"work of adhesion": {"bar": "missed, with an error in a change of 0.73 J/m² where at most 0.45 was allowed, and 73% of signs right where 80% were needed", "least_change_taken_as_resolved": "0.8 J/m²"}}, "failed": {"a work of adhesion's change between two substrates": "an error in a change of 0.68 J/m², against a bar of 0.45 and 0.60 for predicting no change"}}, "warnings": ["A barrier below about 1 eV may be no barrier at all, since r²SCAN's Fermi level stops near its own conduction edge, which lies up to 0.8 eV below HSE06's."], "caution": "Some of these results are doubtful; see the notes after them.", "work_of_adhesion_J_per_m2": 1.1, "work_to_part_J_per_m2": 1.13, "work_to_part_before_sides_relax_J_per_m2": 2.0, "work_to_part_by_PET_MAD_J_per_m2": 1.05, "given_back_as_sides_relax_J_per_m2": {"film": 0.42, "ceramic": 0.44}, "contact_angle_degrees": 0, "metal_surface_energy_J_per_m2": 0.55, "ceramic_surface_energy_mean_of_both_faces_J_per_m2": 1.36, "first_layer_above_highest_ceramic_atom_angstrom": 1.38, "first_layer_to_nearest_ceramic_atom": {"Li–Ba": {"least_angstrom": 3.1, "mean_angstrom": 4.17, "film_atoms": 10, "film_atoms_near_the_least": 3, "near_means_within_angstrom": 0.35}, "Li–O": {"least_angstrom": 1.94, "mean_angstrom": 1.99, "film_atoms": 10, "film_atoms_near_the_least": 10, "near_means_within_angstrom": 0.35}, "Li–Zr": {"least_angstrom": 2.86, "mean_angstrom": 2.96, "film_atoms": 10, "film_atoms_near_the_least": 10, "near_means_within_angstrom": 0.35}}, "in_the_top_angstrom_of_a_cell_of_the_bare_face": "2 O and 1 Zr", "area_angstrom2": 87.9, "film_principal_strains": [0.0321, -0.0018], "angle_as_laid_between_film_shortest_in_plane_bond_and_face_shortest_repeat_degrees": 15.9, "k_mesh": [4, 2, 1], "electron_barrier_with_HSE06_edges_eV": -0.04, "ceramic_HSE06_gap_on_its_mesh_eV": 4.71, "barrier_range_over_the_middle_atoms_eV": 0.61, "barrier_definition": "The bulk's HSE06 conduction edge, lined up on the electrostatic potential at the slab's middle atoms, less the slab's r²SCAN+rVV10 Fermi level. The range is the span of those atoms' line-ups. That span is between single sites of a thin, relaxed slab, and isn't the mean's error. In 173 test designs the innermost atoms alone moved the mean by at most about 0.25 eV.", "bulk_HSE06_and_r2SCAN_edges_seconds_on_16_CPUs": 10, "structure_relaxed_by_PET_MAD": {"cell_angstrom": [[4.193, 4.193, 0.0], [-12.58, 8.387, 0.0], [0.0, 0.0, 26.466]], "elements": ["Ba", "Ba", "Ba", "Ba", "Ba", "O", "O", "O", "O", "O", "Zr", "Zr", "Zr", "Zr", "Zr", "O", "O", "O", "O", "O", "O", "O", "O", "O", "O", "Ba", "Ba", "Ba", "Ba", "Ba", "O", "O", "O", "O", "O", "Zr", "Zr", "Zr", "Zr", "Zr", "O", "O", "O", "O", "O", "O", "O", "O", "O", "O", "Li", "Li", "Li", "Li", "Li", "Li", "Li", "Li", "Li", "Li", "Li", "Li", "Li", "Li", "Li", "Li", "Li", "Li", "Li", "Li", "Li", "Li", "Li", "Li", "Li", "Li", "Li", "Li", "Li", "Li", "Li", "Li", "Li", "Li", "Li", "Li", "Li", "Li", "Li", "Li"], "positions_angstrom": [[-8.388, 8.383, 5.616], [-4.195, 4.19, 5.616], [-4.195, 8.383, 5.616], [-8.388, 12.576, 5.616], [-0.001, 4.19, 5.616], [-6.288, 10.487, 5.5], [-2.095, 6.294, 5.5], [-6.288, 6.294, 5.5], [2.098, 2.1, 5.5], [-2.095, 2.1, 5.5], [-6.29, 10.483, 7.541], [-2.097, 6.29, 7.541], [-6.29, 6.29, 7.541], [2.097, 2.097, 7.541], [-2.097, 2.097, 7.541], [-8.387, 10.483, 7.541], [-4.193, 6.29, 7.541], [-8.387, 6.29, 7.541], [-0.0, 2.097, 7.541], [0.0, 6.29, 7.541], [-6.29, 8.387, 7.541], [-2.097, 4.193, 7.541], [-6.29, 4.193, 7.541], [-10.483, 8.387, 7.541], [2.097, 4.193, 7.541], [-8.381, 8.396, 9.715], [-4.198, 4.18, 9.609], [-4.18, 8.39, 9.713], [-0.0, -0.006, 9.614], [0.013, 4.195, 9.563], [-6.328, 10.418, 9.71], [-2.004, 6.38, 9.727], [-6.334, 6.266, 9.727], [2.065, 2.212, 9.736], [-2.11, 2.0, 9.748], [-6.239, 10.516, 11.737], [-2.151, 6.254, 11.766], [-6.279, 6.318, 11.758], [-10.496, 10.481, 11.791], [-2.15, 2.117, 11.806], [-8.419, 10.654, 11.959], [-4.181, 5.972, 11.662], [-8.381, 6.512, 11.846], [-0.062, 1.921, 12.158], [-0.002, 6.606, 12.066], [-6.116, 8.406, 11.843], [-1.784, 4.194, 11.617], [-6.424, 4.188, 11.977], [-10.614, 8.428, 11.589], [1.734, 4.199, 11.976], [4.08, 6.202, 14.176], [6.2, 8.342, 14.015], [-0.062, 6.352, 14.051], [4.036, 8.256, 12.635], [-2.817, 8.315, 13.848], [-0.281, 8.527, 12.782], [-4.201, 11.232, 13.769], [-1.62, 12.711, 13.814], [-7.992, 12.538, 12.764], [-4.212, 14.369, 13.917], [4.301, 8.197, 16.155], [3.724, 4.161, 16.182], [1.636, 9.36, 15.34], [1.781, 6.452, 15.947], [-1.098, 10.581, 15.639], [-1.259, 7.663, 16.173], [-3.298, 12.656, 16.202], [-4.006, 9.413, 16.202], [-6.163, 14.185, 15.847], [-6.332, 11.204, 15.656], [2.701, 6.953, 18.509], [6.055, 8.211, 18.509], [0.185, 8.631, 18.509], [3.539, 9.889, 18.509], [-2.331, 10.308, 18.509], [1.023, 11.566, 18.509], [-4.847, 11.985, 18.509], [-1.493, 13.243, 18.509], [-7.363, 13.663, 18.509], [-4.009, 14.921, 18.509], [4.378, 7.582, 20.966], [3.539, 4.647, 20.966], [1.862, 9.26, 20.966], [1.023, 6.324, 20.966], [-0.654, 10.937, 20.966], [-1.493, 8.002, 20.966], [-3.17, 12.614, 20.966], [-4.009, 9.679, 20.966], [-5.686, 14.292, 20.966], [-6.525, 11.356, 20.966]]}, "structure_relaxed_by_DFT": {"cell_angstrom": [[4.193, 4.193, 0.0], [-12.58, 8.387, 0.0], [0.0, 0.0, 26.466]], "elements": ["Ba", "Ba", "Ba", "Ba", "Ba", "O", "O", "O", "O", "O", "Zr", "Zr", "Zr", "Zr", "Zr", "O", "O", "O", "O", "O", "O", "O", "O", "O", "O", "Ba", "Ba", "Ba", "Ba", "Ba", "O", "O", "O", "O", "O", "Zr", "Zr", "Zr", "Zr", "Zr", "O", "O", "O", "O", "O", "O", "O", "O", "O", "O", "Li", "Li", "Li", "Li", "Li", "Li", "Li", "Li", "Li", "Li", "Li", "Li", "Li", "Li", "Li", "Li", "Li", "Li", "Li", "Li", "Li", "Li", "Li", "Li", "Li", "Li", "Li", "Li", "Li", "Li", "Li", "Li", "Li", "Li", "Li", "Li", "Li", "Li", "Li", "Li"], "positions_angstrom": [[-8.388, 8.383, 5.616], [-4.195, 4.19, 5.616], [-4.195, 8.383, 5.616], [-8.388, 12.576, 5.616], [-0.001, 4.19, 5.616], [-6.288, 10.487, 5.5], [-2.095, 6.294, 5.5], [-6.288, 6.294, 5.5], [2.098, 2.1, 5.5], [-2.095, 2.1, 5.5], [-6.29, 10.483, 7.541], [-2.097, 6.29, 7.541], [-6.29, 6.29, 7.541], [2.097, 2.097, 7.541], [-2.097, 2.097, 7.541], [-8.387, 10.483, 7.541], [-4.193, 6.29, 7.541], [-8.387, 6.29, 7.541], [0.0, 2.097, 7.541], [0.0, 6.29, 7.541], [-6.29, 8.387, 7.541], [-2.097, 4.193, 7.541], [-6.29, 4.193, 7.541], [-10.483, 8.387, 7.541], [2.097, 4.193, 7.541], [-8.359, 8.401, 9.7], [-4.214, 4.164, 9.594], [-4.177, 8.402, 9.702], [-0.023, -0.013, 9.597], [0.03, 4.21, 9.558], [-6.347, 10.364, 9.703], [-1.975, 6.426, 9.729], [-6.375, 6.28, 9.72], [2.074, 2.254, 9.736], [-2.111, 1.982, 9.754], [-6.229, 10.536, 11.738], [-2.163, 6.251, 11.782], [-6.27, 6.329, 11.763], [-10.506, 10.467, 11.799], [-2.144, 2.148, 11.827], [-8.42, 10.62, 11.929], [-4.186, 5.936, 11.618], [-8.386, 6.557, 11.814], [-0.05, 1.945, 12.165], [0.003, 6.637, 12.014], [-6.064, 8.403, 11.809], [-1.736, 4.213, 11.591], [-6.455, 4.204, 11.946], [-10.664, 8.419, 11.532], [1.766, 4.207, 11.931], [4.118, 6.196, 14.165], [6.218, 8.355, 13.945], [-0.062, 6.352, 13.989], [4.075, 8.242, 12.646], [-2.804, 8.338, 13.815], [-0.312, 8.509, 12.775], [-4.189, 11.134, 13.775], [-1.659, 12.676, 13.765], [-8.053, 12.52, 12.746], [-4.197, 14.347, 13.858], [4.322, 8.165, 16.159], [3.679, 4.201, 16.19], [1.666, 9.289, 15.211], [1.742, 6.435, 15.923], [-1.036, 10.561, 15.594], [-1.317, 7.611, 16.159], [-3.241, 12.646, 16.183], [-3.988, 9.488, 16.169], [-6.127, 14.219, 15.833], [-6.381, 11.231, 15.613], [2.701, 6.948, 18.488], [6.056, 8.206, 18.488], [0.185, 8.625, 18.488], [3.54, 9.883, 18.488], [-2.331, 10.302, 18.488], [1.024, 11.56, 18.488], [-4.847, 11.98, 18.488], [-1.492, 13.238, 18.488], [-7.363, 13.657, 18.488], [-4.008, 14.915, 18.488], [4.378, 7.577, 20.945], [3.54, 4.641, 20.945], [1.862, 9.254, 20.945], [1.024, 6.319, 20.945], [-0.654, 10.931, 20.945], [-1.492, 7.996, 20.945], [-3.17, 12.608, 20.945], [-4.008, 9.673, 20.945], [-5.686, 14.286, 20.945], [-6.524, 11.351, 20.945]]}, "work_of_adhesion_is_capped": "The calculated work to part is larger than the metal's own work of cohesion, so the work of adhesion is the latter. The work to part is the interface's, and a margin of under about 0.1 J/m² doesn't settle which would break first.", "notes_on_the_results": {"known_limit": "The size of a negative barrier is unsure. Such a value says only that this method finds no barrier, with r²SCAN+rVV10's Fermi level above even HSE06's bulk conduction edge. Electrons can then enter the ceramic and bend its bands over 1 to 3 nm, so the value depends on the depth at which it's read, which here is the middle of a thin slab. On TiO₂ and titanates, and less so on NaTaO₃ and WO₃, a negative value may come more from the line-up than from bending, as it depends on which atoms place the edge. Which atoms place the edge correctly wasn't established.", "warnings": ["The first layer's atoms have moved sideways against one another by 1.2 Å in rms, so that layer has turned or rearranged under the rest of the film, and the results are for that structure. In PET-MAD this placing takes 1.05 J/m² to part, against a median of 0.99 for all 16.", "The ceramic's top, from which the height is taken, is at its highest O, and 0.45 Å above the bare face's. Of the atoms in its outer 1 Å, 5 of 10 O have risen by 0.22 to 0.46 Å, 3 of 5 Zr have risen by 0.10 to 0.15 Å and 2 of 10 O have sunk by 0.12 to 0.18 Å. The rest have kept their heights within 0.1 Å.", "Relaxed from where they part, the two sides would give 1.20 J/m². The work to part is less, since a side lies lower when it's relaxed as it was first made."]}, "run_times": ["search of a film's placings with PET-MAD (90 atoms): 88 s on 16 vCPUs (Intel Xeon).", "r²SCAN+rVV10 relaxation of a slab, 5 runs (40 to 90 atoms): 25 to 259 s each on 16 vCPUs (AMD EPYC).", "r²SCAN+rVV10 levels of a slab (90 atoms): 41 s on 16 vCPUs (Intel Xeon)."]}